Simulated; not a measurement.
{"formula": "Na3Sr2TcO6", "space_group": "C2/m", "property": "Bader charges", "method": {"name": "r²SCAN, with Bader's analysis of the density", "program": "our DFT code", "known_error": "In our tests on over 100 crystals, our DFT code's and VASP's mean charges of an element differed by 0.01 e in the median, and by about 0.3 e at most, in perchlorates, where our DFT code's match a calculation with all the electrons."}, "notes": ["Sites are numbered by element in the order of the structure's list, and are given only where an element's atoms differ by 0.05 e or more.", "A range is over the atoms of one site, which the magnetic order or its distortion makes unlike.", "A Bader charge is not an oxidation state: in a salt it's usually smaller, and in an alloy it also counts how the atoms share the space.", "Our own script averages the atoms' charges, and gives any maximum of the density on a bond between two like atoms of a non-metal or metalloid to those atoms.", "The remaining notes are on the crystal's structure and ground state.", "r²SCAN can choose the wrong magnetic order, or give one to a crystal that really has none."], "caution": "The crystal's structure or ground state is in some doubt; see the notes after the results.", "values": {"mean_charges_e": {"Na": 0.87, "Sr": 1.55, "Tc": 2.26, "O": -1.33}, "charges_of_unlike_sites_e": {"O1": -1.3, "O2": {"from": -1.37, "to": -1.31}}, "mean_basin_volumes_Å3": {"Na": 8.8, "Sr": 16.5, "Tc": 10.2, "O": 16.3}}, "structure": {"cell": {"a": 5.924, "b": 10.395, "c": 5.774, "beta": 109.49}, "sites": [["Na", "2a", 0, 0, 0], ["Na", "4g", 0, 0.3526, 0], ["Sr", "4h", 0, 0.169, 0.5], ["Tc", "2d", 0, 0.5, 0.5], ["O", "4i", 0.2915, 0, 0.7031], ["O", "8j", 0.2089, 0.3628, 0.7185]], "relaxed_in": "r²SCAN", "starting_structure": "a calculated one from the Alexandria database"}, "ground_state": {"method": "r²SCAN", "program": "our DFT code", "energy_above_hull_meV_per_atom": 36, "magnetic_order": "antiferromagnetic", "kind_of_order_is_decided_in_this_method": false}, "notes_on_the_results": {"notes": ["The remaining notes are on the crystal's structure and ground state.", "The magnetic order is undecided, since the lowest states are too close to rank with confidence.", "The gap depends on the order: in r²SCAN and on the same k-points, another state, with a net moment of 2.0 μB per formula unit, has a gap that is 0.13 eV narrower.", "In its magnetic order, a distortion strains the crystal by up to 0.3% and shifts atoms by up to 0.06 Å, which is averaged out in the structure that is given.", "Without a U, the gap in r²SCAN of a compound with moments on an open d shell can be several times too narrow."]}, "run_times": {"this_property": ["Our DFT code, r²SCAN single point with Bader charges (24 atoms, 140 k-points, spin-polarised): 2.0 min on 16 vCPUs (Intel Xeon)."]}}